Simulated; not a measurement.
{"subject": "AlAs with Sn on 3.12% of the Al sites (6.8×10²⁰ cm⁻³)", "series": ["Dopants on 3.12% of the Al sites of AlAs (6.8×10²⁰ cm⁻³)", "Sn on Al in AlAs"], "host": {"name": "AlAs", "space_group": "F-43m", "conventional_vectors_ang": {"a": [5.679, 0.0, 0.0], "b": [0.0, 0.0, 5.679], "c": [0.0, -5.679, 0.0]}, "about": "Its lattice was relaxed beforehand in our DFT code, with r²SCAN.", "conduction_edge_at": "X", "valence_edge_at": "Γ"}, "cell": {"about": "One neutral dopant in a periodic cell with the undoped lattice, so the dopants form an ordered array, all of them substitutional, with no pairs, clusters or compensating defects. It doesn't show whether so much can be dissolved, or how much of it would be active in a real sample. In particular, one neutral dopant can't form a negative DX centre by taking another's electron.", "formula": "Al31As32Sn", "nearest_dopants_apart_ang": 11.4, "vectors_ang": [[11.357, 0.0, 0.0], [0.0, 11.357, 0.0], [0.0, 0.0, 11.357]]}, "structure": {"method": "r²SCAN in VASP 6.6.1 (our patched build), on a k-mesh of 3×3×3, through Γ, with our own optimiser. PBEsol first relaxed 6 starts with no symmetry in a cell of 64 atoms: the dopant on its site, with its neighbours moved out or in, with a bond broken in either of two ways, and shaken. r²SCAN then relaxed the lowest few there, each with the symmetry that it nearly had, and the best once more with no symmetry and a bond stretched. A form with less symmetry is taken only if it's lower by about 0.03 eV. In r²SCAN, a dopant whose valence differs from the replaced atom's began with a moment, and unless one is given lost it, or was lower without it. A hybrid's own relaxation, which wasn't run, might trap a carrier that this leaves free.", "site": "Al site, beside 4 As", "point_group": "-43m", "keeps_the_site's_symmetry": true, "dopant's_move_ang": 0.0, "bonds_ang": ["As 2.626", "As 2.626", "As 2.626", "As 2.626"], "the_replaced_atom's_bonds_ang": ["As 2.459", "As 2.459", "As 2.459", "As 2.459"], "atoms_near_the_dopant_ang": ["Sn 0.000 0.000 0.000", "As 1.516 -1.516 -1.516", "As 1.516 1.516 1.516", "As -1.516 -1.516 1.516", "As -1.516 1.516 -1.516", "Al -0.016 2.874 2.874", "Al 0.016 2.874 -2.874", "Al 0.016 -2.874 2.874", "Al -0.016 -2.874 -2.874", "Al 2.874 -0.016 2.874", "Al 2.874 0.016 -2.874", "Al 2.874 2.874 -0.016", "Al 2.874 -2.874 0.016", "Al -2.874 0.016 2.874", "Al -2.874 -0.016 -2.874", "Al -2.874 2.874 0.016", "Al -2.874 -2.874 -0.016"]}, "lattice_strain": {"method": "r²SCAN in VASP 6.6.1 (our patched build): the doped cell's stress, less the undoped cell's and corrected for the plane waves' cutoff and the forces left on its atoms, over the host's stiffness. This is the strain that would free the cell, to first order, averaged over the dopant's orientations. It includes the free carriers' own effect. The bands below are at the undoped lattice, and the gap's further change is the undoped host's under this strain, in r²SCAN.", "known_error": "Against measured lattices, for 17 dopants in Si, Ge, diamond, GaAs, GaSb and two oxides, the median error in the strain over the dopants' density was 0.25 Å³, or 9%, with every sign right, which passed our check. In those oxides, Nb's in SrTiO₃ was 1% too large, and Sn's in In₂O₃ 37% too small. It has no layered host.", "mean_linear_strain_percent": 0.231, "linear_strain_over_the_dopants'_density_ang3": 3.38, "gap's_further_change_eV": 0.01}, "bands": {"method": "Each method is a self-consistent run in VASP 6.6.1 (our patched build) on the structure above, with a Gaussian smearing of 0.08 eV and no spin–orbit coupling. Our own script unfolds its orbitals by projecting them on the host's Bloch states. A doped cell's band edge is where most of the weight of the host's edge state has gone, so the dopant's own states may lie in the gap beyond it. Where the dopant splits degenerate states, an edge or valley is the mean of those that fold onto one k-point of the cell. Changes are from the same cell with no dopant, and an edge's own shift is against the mean potential at the cores of the host's atoms beyond the dopant's neighbours. A share on an atom is that of the weight within all the atoms' spheres. Carriers count as free where over half of their orbital (or 35%, if that gives a whole number of them) lies on the host's few states nearest the edge, or nearly all on its nearest dozen, and the edge itself holds some. Two filled orbitals that share one such state evenly count as one. The plane waves reach 330 eV, with the PAW files Al_GW, As_GW and Sn_d. The undoped host's Fermi surface for that many carriers comes from fine k-meshes of its primitive cell, in the same method, at 0 K, and gives the rigid bands' values. The unfolded band's shift and slope at 2 pairs of k-points then give the values with the dopant, and those with the same carriers in a uniform background in its place. Those points lie away from the array's Bragg planes, on HSE06's surface for the nearest of 0.5, 1, 2 or 3 carriers in the cell. An ordered array also slows an orbital just by mixing in the host's states that it folds nearby, as a random alloy wouldn't. So the slope is divided by that which the same mixture of up to 14 of the nearest would have in the rigid bands. The Fermi level and the edges keep the array's repulsion between those states, except among nearly level ones, whose mean is taken. The optical mass is ne²/ε₀ωp², with ωp unscreened, so a measured plasma edge lies lower by about √ε∞. It has no enhancement by phonons. None of these functionals has the carriers' dynamical screening, which narrows a real doped crystal's gap, and only the hybrid has part of their exchange. Levels are from the doped cell's valence edge, and their ranges are over the k-points that were run. The dopant's own are the states with over a quarter of their weight on it, within the energies that were looked at.", "known_error": "The masses missed our check against measured plasma energies: for 10 pairs of host and dopant, HSE06's median error was 32%, and the meta-GGAs' 19 to 34%. In HSE06, Mo in In₂O₃ got no mass, and counts as a miss. P in Ge was within 1%, Sn in In₂O₃ about 10% too light, C in GaAs 45% too heavy, and Nb in SrTiO₃ 65% too light. Two labs' masses for Al in ZnO themselves differ by a factor of 1.8. The rise of the absorption edge, or of the Fermi level over the valence edge, missed our check: for 10 donors in oxides and GaN, HSE06's was always above the measured one, by a median of 0.24 eV, or 82%, and the meta-GGAs' by 0.23 to 0.29 eV. It had the right order in 39 of the 41 pairs of one lab's samples that differ by over 0.05 eV. The gap's narrowing by carriers missed our check: for Si in β-Ga₂O₃ and Zn in GaAs, HSE06 gave only about 12% of that inferred from measurements, and the meta-GGAs about 5%. Which of a dopant's carriers are bound, and its own levels, weren't checked against measurements, and one dopant in a cell can't be a mixture of charge states. Mo on 6.25% of In₂O₃'s In sites has no free electrons here in HSE06, though measured Mo-doped films have 2 to 5×10²⁰ cm⁻³. In our tests on F in ZnO and Al in Si, a cutoff of 620 eV with finer grids moved the meta-GGAs' change of gap, Fermi level and mass by at most 1%. For Al in 54 atoms of Si, a finer k-mesh moved HSE06's by 3%, 1% and under 1%. The array's shape matters. For 147 dopants in two shapes of cell, scaled to one concentration, r²SCAN's change of gap differed by a median of 0.012 eV (28% of it), and for one in ten by over 0.04 eV, or more than its own size. Between two shapes of cell, for 120 donors and acceptors in r²SCAN, the dopant's effect on the Fermi level differed by a median of 0.006 eV (2% of its depth), and for one in ten by over 0.04 eV (9%). Its effect on the mass differed by under 4% of the mass for nine in ten.", "HSE06, a screened hybrid": {"k_mesh": "2×2×2, shifted off Γ", "spin": "It was started with a moment, and the array's moments are all parallel. An edge's level is the two spins' mean.", "outcome": "The dopant mixes so strongly with the host's conduction band that its electrons are neither clearly free nor clearly bound, so they are given no number, Fermi level or mass.", "moment_bohr_magnetons": {"in_the_dopant's_sphere": 0.13, "in_its_neighbours'": 0.16}, "undoped_gap_eV": 2.086, "gap_change_eV": -0.024, "conduction_edge": {"shift_eV": -0.043, "weight_kept_percent": 99, "on_the_dopant_percent": 4.4, "minority_spin_over_majority_eV": 0.047}, "valence_edge": {"shift_eV": -0.019, "weight_kept_percent": 99, "on_the_dopant_percent": 1.2, "minority_spin_over_majority_eV": 0.01}, "gap_between_the_cell's_filled_and_empty_bands_at_the_k_points_run_eV": -0.302, "dopant's_own_levels": [{"shell": "s", "lies": "in the conduction band", "spin": "majority", "mean_eV": 2.24, "range_eV": [2.24, 2.24], "filled_percent": 98, "on_the_dopant_percent": 30}], "energies_looked_at_eV": [-1.0, 4.6], "notes": ["The cell's own gap is negative, as its filled and empty bands overlap."]}, "r²SCAN, a meta-GGA": {"k_mesh": "6×6×6, shifted off Γ", "spin": "It was started with a moment, and lost it.", "outcome": "The dopant mixes so strongly with the host's conduction band that its electrons are neither clearly free nor clearly bound, so they are given no number, Fermi level or mass.", "undoped_gap_eV": 1.807, "gap_change_eV": -0.014, "conduction_edge": {"shift_eV": -0.046, "weight_kept_percent": 99, "on_the_dopant_percent": 5.2}, "valence_edge": {"shift_eV": -0.032, "weight_kept_percent": 99, "on_the_dopant_percent": 0.9}, "conduction_band_at_the_level_that_one_electron_for_each_dopant_would_reach": {"slope_over_the_undoped_band's": 0.81, "at_each_pair_of_k_points": [0.73, 0.87], "with_only_the_seven_nearest_put_down_to_the_array": 0.8, "with_the_array's_own_slowing": 0.78, "weight_kept_percent": 67, "on_the_dopant_percent": 18.0, "mostly_in_its_shell": "s", "on_the_replaced_atom_when_undoped_percent": 1.8}, "notes": ["It may also have a state with a moment, as another method does. Their energies weren't compared."]}, "TASK, a meta-GGA made for band gaps": {"k_mesh": "6×6×6, shifted off Γ", "spin": "It was started with a moment, and the array's moments are all parallel. An edge's level is the two spins' mean.", "outcome": "States that aren't host-like lie at the Fermi level and pin it, so each dopant gives about 0.14 free electrons to the host's conduction band, or 9.6×10¹⁹ cm⁻³. That is our estimate of what the band holds once it has one Fermi level with those states, whose own levels are held fixed. The run's coarse k-mesh counts 0.21. It's more sensitive still to the dopant's bonds, which are r²SCAN's in every method. ", "moment_bohr_magnetons": {"cell": 0.78, "in_the_dopant's_sphere": 0.12, "in_its_neighbours'": 0.2}, "undoped_gap_eV": 2.451, "gap_change_eV": -0.029, "conduction_edge": {"shift_eV": -0.046, "weight_kept_percent": 99, "on_the_dopant_percent": 4.9, "minority_spin_over_majority_eV": 0.031}, "valence_edge": {"shift_eV": -0.017, "weight_kept_percent": 99, "on_the_dopant_percent": 1.2, "minority_spin_over_majority_eV": 0.014}, "free_electrons": {"with_the_dopant": {"fermi_level_above_the_conduction_edge_eV": 0.101, "fermi_level_above_the_valence_edge_eV": 2.523}, "undoped_with_rigid_bands": {"fermi_level_above_the_conduction_edge_eV": 0.104, "optical_mass_in_electron_masses": 0.324, "unscreened_plasma_energy_eV": 0.637, "states_at_the_fermi_level_per_eV_cm3": 1.4e+21}}, "conduction_band_at_the_level_that_0.5_electrons_for_each_dopant_would_reach": {"slope_over_the_undoped_band's": 0.88, "at_each_pair_of_k_points": [0.89, 0.88], "with_only_the_seven_nearest_put_down_to_the_array": 0.91, "with_the_array's_own_slowing": 0.9, "weight_kept_percent": 81, "on_the_dopant_percent": 13.0, "mostly_in_its_shell": "s", "on_the_replaced_atom_when_undoped_percent": 1.7}, "dopant's_own_levels": [{"shell": "s", "lies": "in the conduction band", "spin": "majority", "mean_eV": 2.45, "range_eV": [2.23, 2.52], "filled_percent": 79, "on_the_dopant_percent": 31}], "energies_looked_at_eV": [-1.0, 5.0], "notes": ["The sampled k-points lie too far beyond this Fermi surface to give a mass with the dopant."]}, "LAK, a meta-GGA made for gaps and bonding": {"k_mesh": "6×6×6, shifted off Γ", "spin": "It was started with a moment, and the array's moments are all parallel. An edge's level is the two spins' mean.", "outcome": "The dopant mixes so strongly with the host's conduction band that its electrons are neither clearly free nor clearly bound, so they are given no number, Fermi level or mass.", "moment_bohr_magnetons": {"in_the_dopant's_sphere": 0.05, "in_its_neighbours'": 0.07}, "undoped_gap_eV": 2.167, "gap_change_eV": -0.015, "conduction_edge": {"shift_eV": -0.044, "weight_kept_percent": 99, "on_the_dopant_percent": 5.5, "minority_spin_over_majority_eV": 0.011}, "valence_edge": {"shift_eV": -0.03, "weight_kept_percent": 99, "on_the_dopant_percent": 1.2, "minority_spin_over_majority_eV": 0.003}}}, "run_times": ["PBEsol relaxation of a doped cell in VASP, 6 runs (64 atoms): 168 to 367 s each on 8 vCPUs (AMD EPYC, Intel Xeon).", "r²SCAN relaxation of a doped cell in VASP, 2 runs (64 atoms): 288 to 536 s each on 16 vCPUs (AMD EPYC, Intel Xeon).", "r²SCAN relaxation of a doped cell in VASP (64 atoms): 1,572 s on 32 vCPUs (Intel Xeon).", "r²SCAN bands of the doped cell in VASP (64 atoms): 511 s on 16 vCPUs (AMD EPYC).", "r²SCAN stress of the doped cell in VASP (64 atoms): 919 s on 16 vCPUs (AMD EPYC).", "r²SCAN stress of the undoped cell in VASP (64 atoms): 525 s on 16 vCPUs (AMD EPYC).", "r²SCAN bands of the doped cell in VASP (64 atoms): 954 s on 32 vCPUs (AMD EPYC).", "r²SCAN bands of the undoped cell in VASP (64 atoms): 433 s on 16 vCPUs (Intel Xeon).", "r²SCAN bands of the undoped cell with carriers in a uniform background in VASP (64 atoms): 374 s on 16 vCPUs (Intel Xeon).", "TASK bands of the doped cell in VASP (64 atoms): 577 s on 32 vCPUs (Intel Xeon).", "TASK bands of the undoped cell in VASP (64 atoms): 309 s on 32 vCPUs (Intel Xeon).", "LAK bands of the doped cell in VASP (64 atoms): 570 s on 32 vCPUs (AMD EPYC).", "LAK bands of the undoped cell in VASP (64 atoms): 278 s on 32 vCPUs (AMD EPYC).", "HSE06 bands of the doped cell in VASP (64 atoms): 1,548 s on 32 vCPUs (AMD EPYC).", "HSE06 bands of the undoped cell in VASP (64 atoms): 670 s on 32 vCPUs (AMD EPYC).", "HSE06 bands of the undoped cell with carriers in a uniform background in VASP (64 atoms): 707 s on 32 vCPUs (AMD EPYC)."]}